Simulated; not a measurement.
{"conductor": "Mo (bcc)", "boundary": "Σ11 (332)[1-10] symmetric tilt boundary", "disorientation_deg": 50.5, "guest": "Mg", "series": ["The resistance that guests add to the Σ11 (332)[1-10] symmetric tilt boundary of Mo (bcc)", "The resistance that Mg adds to conductors' grain boundaries"], "method": "Landauer transmission at zero bias between two semi-infinite perfect crystals, from plane-wave PAW DFT in our DFT code, in r²SCAN, PBEsol and LAK (the meta-GGA of Lebeda, Aschebrock and Kümmel), all on one structure. The junction's potential comes from a slab of 72 atoms, with about 15 Å or more of each crystal, k-points that span 38 Å or more, a Gaussian smearing of 0.1 eV and no search for lower electronic states. Each crystal's potential comes from a bulk run of its own. The plane waves fade out smoothly around 450 eV in r²SCAN, 300 eV in PBEsol and 570 eV in LAK. The conductance per area, G, is averaged over the electrons' energies at 300 K, with the atoms at rest, and is summed over 1,330 inequivalent k-points in r²SCAN, which the program refined. With G₁ and G₂ the perfect crystals' ballistic conductances, the specific resistance is 1/G − (1/G₁ + 1/G₂)/2, a formula that takes the arriving electrons' directions to be randomised. 1 fΩ m² is 10⁻¹⁵ Ω m². Those sizes and methods are of the cell with 4.3 guests per nm². The clean boundary has the same cutoffs, in its own repeat.", "structure_found_by": "The clean boundary is flat, ordered and at 0 K. 5,443 trials on interatomic potentials, ranked by the learned potential PET-MAD, proposed its forms. r²SCAN relaxed the best in a periodic bicrystal, whose boundaries are about 13 Å apart, and this is the lowest that ended soundly, or the simplest that ties with it. It was then set between two perfect crystals at r²SCAN's lattice, which were held at the offset of that bicrystal's grains, and r²SCAN relaxed the 19 Å between them again, in a slab with about 7 Å or more of each. At 1.07 guests per nm², a learned potential proposed the guest's sites, r²SCAN relaxed 6 of them, and the lowest sound one was taken. Each denser cell starts from that site in a smaller repeat, with no new search, so it needn't be the lowest form at its coverage, and whether it would form wasn't calculated. Every cell was relaxed as a bicrystal with guests at one of its two boundaries, whose grains could part and slide, and then between perfect crystals as the clean one was. The guests are an ordered array, and not a random one. The dilute guest had no moment over 0.1 μB, so no cell has spin.", "tests": "On 15 ordered grain boundaries in 11 conductors, 25 Å of each crystal in the slab changed the resistance by at most 0.5%. Relaxing a region about 10 Å thicker around each of those boundaries changed its resistance by at most 2%. As a second code, SIESTA with TBtrans repeated 200 of our smaller ordered boundaries in PBEsol, on the same structures and by the same formula. Of those, 95 had a guest, and 183 were drawn at random. It gave no result on 2 more. Our DFT code's whole resistance differed from SIESTA's by a median 1.3%, and by at most 20%. In seven null tests, in which the guest was the host's own atom in a shaken supercell, the resistance came within 1.5% of the clean boundary's, and our margin for a real change is twice that. Without the refined run, what the guests add in the main method moved by a median 0.2% of the clean boundary's resistance, and by at most 3%, in 51 cells of 19 cases. A null test at copper's coherent twin was then 3.6% off, so without that run the margin is 7% at a boundary that reflects under a tenth.", "lab_check": "We found no usable measurement of what a known amount of an impurity adds to a boundary's resistance. On elemental metals' clean boundaries this method missed its lab check, as in earlier studies, since real polycrystals resisted up to several times as much.", "the_dilute_site": {"about": "In r²SCAN, PBEsol and RPBE, on r²SCAN's structures, scaled to each method's lattice, at a fixed length and at 0 K. A negative energy favours the boundary over the guest's lowest site in the bulk. In 20 tests, twice the area moved such an energy by about 0.04 eV on average (3 to 6% of the mean size), and by 0.2 eV at most. The lab check above isn't of these energies.", "sort": "in place of Mo", "distance_from_the_boundary's_plane_A": 2.25, "segregation_energy_eV": {"r²SCAN": -0.31, "PBEsol": -0.26, "RPBE": -0.28}}, "by_coverage": [{"guests_per_nm2": 1.07, "guests'_spacing_along_their_rows_and_between_those_A": [10.3, 9.0], "doubts": ["Some of these results are doubtful; see the notes after them."], "results": {"r²SCAN": {"specific_resistance_fOhm_m2": 0.914, "conductance_per_fOhm_m2": 0.5731, "perfect_crystal's_ballistic_conductance_per_fOhm_m2": 1.2, "percent_of_channels_reflected": 52.4, "program's_estimate_of_the_k_sum's_error_in_the_conductance_percent": 0.9}, "PBEsol": {"specific_resistance_fOhm_m2": 0.869, "conductance_per_fOhm_m2": 0.5986, "perfect_crystal's_ballistic_conductance_per_fOhm_m2": 1.25, "percent_of_channels_reflected": 52.0, "program's_estimate_of_the_k_sum's_error_in_the_conductance_percent": 1.0}, "LAK": {"specific_resistance_fOhm_m2": 0.976, "conductance_per_fOhm_m2": 0.5435, "perfect_crystal's_ballistic_conductance_per_fOhm_m2": 1.16, "percent_of_channels_reflected": 53.0, "program's_estimate_of_the_k_sum's_error_in_the_conductance_percent": 0.9}}, "clean_boundary's_specific_resistance_fOhm_m2": {"r²SCAN": 0.914, "PBEsol": 0.885, "LAK": 0.957}, "added_resistance_fOhm_m2": {"r²SCAN": 0.0, "PBEsol": -0.017, "LAK": 0.019}, "added_as_percent_of_the_clean": {"r²SCAN": 0, "PBEsol": -2, "LAK": 2}, "agreement": "The change is within our margin of 3% in every method.", "in_r²SCAN": {"guest's_neighbours_within_1.25_times_its_shortest_bonds_A": {"Mo": [2.78, 2.78, 2.82, 2.82, 2.89, 2.89, 2.89, 2.95, 3.0, 3.18, 3.2, 3.28, 3.28, 3.3]}, "widening_over_the_clean_boundary_A": 0.0, "grains'_slide_from_the_start_A": 0.11, "largest_change_in_a_distance_under_3.5_A_from_the_start_A": 0.06, "guest's_Bader_charge_e": 1.56}, "notes_on_the_results": {"doubts": ["In r²SCAN and PBEsol and LAK this cell or the clean one lacks the second, refined self-consistent run, so their difference is less sure.", "In the transmission's longer slab r²SCAN leaves a force of 0.13 eV/Å on a relaxed atom."]}}, {"guests_per_nm2": 4.3, "guests'_spacing_along_their_rows_and_between_those_A": [4.5, 5.2], "doubts": ["Some of these results are doubtful; see the notes after them."], "results": {"r²SCAN": {"specific_resistance_fOhm_m2": 0.895, "conductance_per_fOhm_m2": 0.5797, "perfect_crystal's_ballistic_conductance_per_fOhm_m2": 1.2, "percent_of_channels_reflected": 51.9, "program's_estimate_of_the_k_sum's_error_in_the_conductance_percent": 0.6}, "PBEsol": {"specific_resistance_fOhm_m2": 0.856, "conductance_per_fOhm_m2": 0.6029, "perfect_crystal's_ballistic_conductance_per_fOhm_m2": 1.25, "percent_of_channels_reflected": 51.6, "program's_estimate_of_the_k_sum's_error_in_the_conductance_percent": 0.7}, "LAK": {"specific_resistance_fOhm_m2": 0.943, "conductance_per_fOhm_m2": 0.5531, "perfect_crystal's_ballistic_conductance_per_fOhm_m2": 1.16, "percent_of_channels_reflected": 52.2, "program's_estimate_of_the_k_sum's_error_in_the_conductance_percent": 0.6}}, "clean_boundary's_specific_resistance_fOhm_m2": {"r²SCAN": 0.914, "PBEsol": 0.885, "LAK": 0.957}, "added_resistance_fOhm_m2": {"r²SCAN": -0.02, "PBEsol": -0.029, "LAK": -0.014}, "added_as_percent_of_the_clean": {"r²SCAN": -2, "PBEsol": -3, "LAK": -1}, "agreement": "The change is within our margin of 3% in some of the methods.", "in_r²SCAN": {"guest's_neighbours_within_1.25_times_its_shortest_bonds_A": {"Mo": [2.76, 2.76, 2.87, 2.87, 2.88, 2.88, 3.1, 3.11, 3.19, 3.19, 3.2, 3.21]}, "widening_over_the_clean_boundary_A": 0.06, "grains'_slide_from_the_start_A": 0.71, "largest_change_in_a_distance_under_3.5_A_from_the_start_A": 0.5, "guest's_Bader_charge_e": 1.56}, "notes_on_the_results": {"doubts": ["From its start at the searched site the grains slid by 0.7 Å, and neighbours' distances changed by up to 0.5 Å. So the boundary has changed its form, and the added resistance includes that.", "In r²SCAN and PBEsol and LAK this cell or the clean one lacks the second, refined self-consistent run, so their difference is less sure.", "In the transmission's longer slab r²SCAN leaves a force of 0.14 eV/Å on a relaxed atom."]}}], "the_boundary": {"about": "In r²SCAN, for the clean boundary in the periodic bicrystal. A bond joins atoms within 3.8 Å. An atom is disturbed if its neighbours lie, as a root mean square, over a tenth of the shortest bond from their places in either grain.", "lattice_constants_A": [3.151, 3.151, 3.151], "energy_J_m2": 1.934, "excess_volume_A3_per_A2": 0.22, "repeat's_area_A2": 23.3, "the_boundary's_plane_is": "a glide plane", "disturbed_atoms_per_nm2": 25.8, "net_bonds_missing_per_nm2": 0.0, "shortest_distances_A": {"bicrystal": {"Mo–Mo": 2.53}, "bulk": {"Mo–Mo": 2.73}}}, "structure_at_4.3_guests_per_nm2": {"guest's_place_among_the_atoms_between_counted_from_0": 11, "repeat_in_the_plane_A": [[4.4559, 0.0, 0.0], [0.0, 5.225, 0.0]], "lower_crystal": {"fills_the_heights_below_A": 3.468, "vectors_A": [[-4.4559, 0.0, 0.0], [0.0, -5.225, 0.0], [2.2279, -1.425, 0.6717]], "atoms_A": [["Mo", 2.231, 3.881, 6.491]]}, "atoms_between_A": [["Mo", 2.231, 4.346, 3.811], ["Mo", 0.003, 2.935, 4.484], ["Mo", 2.231, 1.503, 5.161], ["Mo", 0.003, 0.079, 5.815], ["Mo", 2.231, 3.884, 6.504], ["Mo", 0.003, 2.465, 7.145], ["Mo", 2.231, 1.037, 7.826], ["Mo", 0.003, 4.851, 8.475], ["Mo", 2.231, 3.361, 9.235], ["Mo", 0.003, 1.966, 9.706], ["Mo", 0.004, 4.294, 10.999], ["Mg", 2.232, 0.699, 11.003], ["Mo", 0.004, 1.983, 12.291], ["Mo", 2.232, 3.376, 12.77], ["Mo", 0.005, 4.865, 13.521], ["Mo", 2.232, 1.049, 14.169], ["Mo", 0.005, 2.479, 14.85], ["Mo", 2.233, 3.894, 15.496], ["Mo", 0.005, 0.094, 16.177], ["Mo", 2.233, 1.52, 16.836], ["Mo", 0.005, 2.949, 17.526], ["Mo", 2.233, 4.368, 18.192], ["Mo", 0.005, 0.574, 18.867], ["Mo", 2.233, 1.998, 19.54], ["Mo", 0.005, 3.418, 20.211], ["Mo", 2.233, 4.843, 20.885], ["Mo", 0.005, 1.041, 21.547], ["Mo", 2.233, 2.459, 22.22]], "upper_crystal": {"fills_the_heights_above_A": 22.563, "vectors_A": [[4.4559, 0.0, 0.0], [0.0, 5.225, 0.0], [-2.2279, 1.425, 0.6717]], "atoms_A": [["Mo", 2.233, 1.989, 19.54]]}}, "run_times": ["r²SCAN relaxation between two leads, in our DFT code, 2 runs (48 atoms): 47 to 146 s each on 16 vCPUs (AMD EPYC, Intel Xeon 6975P-C).", "r²SCAN relaxation of a bicrystal and its third vector, in our DFT code (152 atoms): 23 s on one H100.", "r²SCAN relaxation of a bicrystal and its third vector, in our DFT code (152 atoms): 144 s on 32 vCPUs (AMD EPYC 9755).", "r²SCAN relaxation between two leads, in our DFT code (192 atoms): 1,767 s on 32 vCPUs (Intel Xeon).", "r²SCAN transmission in our DFT code (288 atoms): 614 s on one H100.", "PBEsol transmission in our DFT code (288 atoms): 513 s on one H100.", "LAK transmission in our DFT code (288 atoms): 617 s on one H100.", "r²SCAN transmission in our DFT code, 2 runs (72 atoms): 1,141 to 2,912 s each on 16 vCPUs (Intel Xeon, Intel Xeon 6975P-C).", "PBEsol transmission in our DFT code, 2 runs (72 atoms): 1,554 to 1,940 s each on 16 vCPUs (Intel Xeon, Intel Xeon 6975P-C).", "LAK transmission in our DFT code, 2 runs (72 atoms): 717 to 4,825 s each on 16 vCPUs (AMD EPYC, Intel Xeon Platinum 8259CL).", "r²SCAN relaxation of a bicrystal and its third vector, in our DFT code, 2 runs (38 atoms): 36 to 116 s each on 16 vCPUs (AMD EPYC, AMD EPYC 9755)."]}